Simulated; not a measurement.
{"formula": "La4IrGe2", "space_group": "C2/m", "property": "plasma frequency and Fermi velocity", "method": {"name": "r²SCAN", "program": "The DFT code and BoltzTraP2 26.3.1", "known_error": "In our tests on 28 metals, its plasma frequencies missed the measured ones by 13% in the median and were mostly too high, most of all in the magnets Fe and FeSn, at 1.7 and 2.6 times the measured."}, "notes": ["BoltzTraP2 interpolated the bands from 2100 irreducible k-points. The sums over the Fermi surface are at 300 K, without spin–orbit coupling. The plasma frequency is Drude's, unscreened. All electrons are taken to have one mean free path λ, which isn't calculated. Correlations that make electrons heavier are left out.", "These are the figures of the magnetic order that is given, and can change much with that order."], "caution": "The crystal's structure or ground state is in some doubt; see the notes after the results.", "values": {"plasma_frequency_eV": 2.46, "rms_fermi_velocity_1e5_m_per_s": 2.74, "resistivity_times_mean_free_path_1e-16_ohm_m2": 24.1, "lowest_plasma_frequency_eV": 2.28, "highest_plasma_frequency_eV": 2.67, "resistivity_times_mean_free_path_along_best_axis_1e-16_ohm_m2": 20.6, "resistivity_times_mean_free_path_along_worst_axis_1e-16_ohm_m2": 27.3, "spin_polarisation_of_current_percent": 2}, "structure": {"cell": {"a": 11.514, "b": 4.629, "c": 8.673, "beta": 121.41}, "sites": [["La", "4i", 0.0817, 0, 0.3604], ["La", "4i", 0.3169, 0, 0.9335], ["Ir", "2a", 0, 0, 0], ["Ge", "4i", 0.3737, 0, 0.3579]], "relaxed_in": "r²SCAN", "starting_structure": "a calculated one from the Alexandria database"}, "ground_state": {"method": "r²SCAN", "program": "dft", "energy_above_hull_meV_per_atom": 66, "magnetic_order": "ferromagnetic", "kind_of_order_is_decided_in_this_method": false}, "notes_on_the_results": {"notes": ["The plasma frequency is 2.67 eV normal to the bc plane, 2.42 along c and 2.28 along b, with a root mean square of 2.46.", "The resistivity times λ is 20.6 × 10⁻¹⁶ Ω m² at 8° from the normal to the bc plane, 25.4 at 8° from c and 27.3 along b, with a harmonic mean of 24.1.", "The mean plasma frequency is 1.76 eV for the majority spin and 1.72 eV for the minority spin, which add in squares. In these sums the two spins have 0.46 and 0.41 states per eV and atom, with root-mean-square velocities of 2.70 and 2.79 × 10⁵ m/s. With one relaxation time, the current's spin polarisation is 2%, in favour of the majority spin.", "The remaining notes are on the crystal's structure and ground state.", "DFT often gives a metal weak moments that the real one lacks, so this one's may not be real."]}, "run_times": {"this_property": ["r²SCAN single point with band energies, 8 runs (7 atoms, 450 k-points, spin-polarised): from 44 s (bands at 113 k-points) to 89 s (bands at 1,050 k-points) on 16 vCPUs (AMD EPYC), summing to 8.7 min.", "BoltzTraP2, band interpolation and Boltzmann transport, 4 runs (7 atoms, 11 bands): from 4 s (113 irreducible k-points) to 20 s (2,100 irreducible k-points) on 4 vCPUs (Intel Xeon), summing to 34 s.", "Together these used 2.3 vCPU-hours."]}}